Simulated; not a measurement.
{"formula": "V6ZnAl", "space_group": "Amm2", "property": "orbital make-up of the electronic states", "method": {"name": "r²SCAN, with Löwdin's projections of the states", "program": "our DFT code", "known_error": "In our tests on 61 crystals, our DFT code and VASP agreed within 0.05 eV on a centre and 1 point on a share nine times in ten, but another choice of orbitals often changes a share by 10 to 60% of itself, and typically moves a centre by 0.1 eV, or by 0.3 for an early metal's d and 0.7 for a metal's p."}, "notes": ["Our DFT code projects the states on free atoms' orbitals, made orthogonal by Löwdin's method, and our own script averages over energy, so counts and shares are approximate.", "A shell's centre is the mean energy of the middle 80% of its filled states, over all its element's atoms, and its marks are the means around their 10% and 90% points. Its count includes its share of the bonds, so a formally empty shell has one too.", "In our tests against measurement (in arXiv:1505.05245 and arXiv:2007.11150), r²SCAN put the d states of Zn and Cd 1.6 to 3.2 eV too high.", "Energies are from the Fermi level, and states are counted down to −17 eV. A shell may have gaps between its marks, so its centre is a mean and needn't be a level. Weight in a distant band can pull a mark far out, and the centre too.", "Densities of states are of both spins, and are converged to about 5%, except beside narrow peaks and in dips. Those at the Fermi level are averaged over about 0.1 eV, so beside a steep edge they take in its tail.", "The rest of the states lies in shells that aren't named, such as most elements' outer s, or in no orbital, as between the atoms. Most metals' empty p shells aren't projected on, so their neighbours' counts and shares take in part of that weight.", "The remaining notes are on the crystal's structure and ground state.", "r²SCAN can give a metal moments that are too large, or that the real one lacks, and can choose the wrong order.", "r²SCAN's large moments on V made several metals' volumes over 5% too large in our tests."], "values": {"filled_shells": {"V 3d": {"electrons_per_atom": 4.0, "centre_eV": -1.49, "lower_mark_eV": -3.2, "upper_mark_eV": -0.4}, "Zn 3d": {"electrons_per_atom": 9.9, "centre_eV": -7.0, "lower_mark_eV": -7.1, "upper_mark_eV": -6.9}, "Al 3p": {"electrons_per_atom": 2.8, "centre_eV": -2.6, "lower_mark_eV": -5.2, "upper_mark_eV": -0.6}}, "states_at_the_fermi_level_per_eV_per_atom": 0.74, "mean_states_per_eV_per_atom_in_ranges_from_the_fermi_level": {"−1.5 to 0 eV": 1.3, "−0.3 to 0 eV": 0.97, "0 to 0.3 eV": 0.38, "0 to 1.5 eV": 0.77}, "shares_at_the_fermi_level_percent": {"V 3d": 79, "Al 3p": 4, "the rest": 16}, "states_at_the_fermi_level_per_eV_per_atom_of_its_element": {"V 3d": 0.78, "Zn 3d": 0.029, "Al 3p": 0.26}}, "structure": {"cell": {"a": 4.276, "b": 5.962, "c": 8.775}, "sites": [["V", "2a", 0, 0, 0], ["V", "2b", 0.5, 0, 0.267], ["V", "4d", 0, 0.2608, 0.7492], ["V", "4e", 0.5, 0.2591, 0.5222], ["Zn", "2a", 0, 0, 0.4993], ["Al", "2b", 0.5, 0, 0.7733]], "relaxed_in": "r²SCAN", "starting_structure": "a calculated one from the Alexandria database"}, "ground_state": {"method": "r²SCAN", "program": "our DFT code", "energy_above_hull_meV_per_atom": 28, "magnetic_order": "antiferromagnetic"}, "notes_on_the_results": {"notes": ["Within 1.5 eV of the Fermi level the density of states, per eV and atom and averaged over about 0.1 eV, is highest (1.72) at −0.90 eV. It stays above half of that from −2.08 to −0.03 eV, which reaches beyond those 1.5 eV. Within 1.5 eV of the Fermi level it is lowest (0.21) at +0.30 eV."]}, "run_times": {"this_property": ["Our DFT code, r²SCAN single point with density of states (16 atoms, 192 k-points, 1,320-point k-mesh for the density of states, spin-polarised): 2.9 min on 16 vCPUs (AMD EPYC)."]}}